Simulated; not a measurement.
{"material": "amorphous La₇₇Lu₂₃ oxynitride with 14% N", "nominal_atomic_percent": {"La": 32.06, "Lu": 9.58, "N": 8.17, "O": 50.19}, "how_its_cells_were_made": "The learned potential PET-MAD-S 1.6 cooled 6 melts of about 98 atoms (starting temperature 4000 to 4500 K) at 87 to 99 K/ps, with its pressure corrected to DFT's, to 45% of their starting temperature, and then to 300 K in a few ps. VASP, in r²SCAN+rVV10 without spin, then relaxed each glass's atoms and volume at 0 K. Springs kept the hot anions from pairing. So fast a quench leaves more disorder than a real glass has, and the composition may really crystallise or unmix.", "cell": "Number 6 of 6. One cell's values scatter about the glass's.", "atoms_in_the_cell": {"La": 32, "Lu": 10, "N": 8, "O": 51}, "structure": {"method": "A learned potential's quench, last relaxed in r²SCAN+rVV10 by our DFT code.", "cubic_cell_side_angstrom": 12.023, "positions_angstrom": {"La": [[10.67, 10.92, 0.95], [1.64, 2.42, 10.48], [5.46, 9.08, 0.13], [11.81, 11.58, 9.79], [10.24, 6.65, 8.48], [8.03, 10.21, 3.24], [10.21, 2.12, 11.65], [4.61, 8.72, 8.24], [0.37, 3.12, 5.45], [2.23, 11.14, 0.59], [4.81, 2.6, 0.17], [6.56, 11.83, 6.31], [2.2, 11.31, 7.07], [7.37, 0.18, 0.47], [4.63, 5.66, 6.4], [3.93, 5.71, 10.66], [1.73, 8.48, 5.42], [1.0, 8.07, 1.93], [10.22, 10.22, 6.24], [4.26, 0.19, 3.44], [7.15, 6.13, 9.5], [8.19, 10.41, 9.41], [1.63, 5.79, 7.98], [4.69, 8.79, 3.74], [9.43, 1.73, 3.75], [7.88, 4.14, 6.19], [3.75, 5.55, 2.22], [1.38, 2.67, 2.05], [10.63, 6.31, 4.88], [3.85, 2.27, 7.1], [9.21, 7.63, 0.08], [9.7, 1.77, 7.94]], "Lu": [[7.01, 6.23, 3.09], [0.97, 11.75, 3.99], [5.62, 3.08, 3.54], [6.67, 2.74, 9.26], [0.66, 5.72, 11.34], [4.24, 11.91, 9.86], [1.75, 8.57, 10.24], [10.64, 4.87, 1.76], [7.71, 4.27, 0.4], [7.66, 7.86, 6.11]], "N": [[7.91, 9.52, 0.86], [3.82, 6.53, 8.51], [2.27, 7.09, 11.91], [10.14, 2.79, 5.94], [9.77, 7.88, 6.59], [9.1, 0.05, 2.04], [1.81, 4.6, 9.83], [10.18, 11.26, 8.24]], "O": [[8.65, 5.95, 1.75], [11.97, 7.93, 4.05], [7.61, 2.29, 11.35], [11.62, 5.53, 6.76], [2.85, 10.42, 4.6], [3.44, 3.27, 2.99], [1.86, 1.14, 5.71], [5.99, 4.34, 1.7], [11.36, 6.74, 0.9], [4.64, 2.03, 9.58], [3.43, 9.95, 10.58], [6.01, 10.82, 4.15], [11.88, 1.54, 3.64], [6.07, 4.44, 10.76], [5.71, 3.64, 7.38], [5.37, 7.26, 1.92], [11.9, 3.86, 0.3], [4.12, 10.24, 1.76], [7.45, 1.0, 8.18], [2.97, 3.92, 0.33], [0.49, 10.38, 2.33], [9.33, 3.23, 1.49], [2.03, 9.02, 8.01], [8.4, 3.91, 8.53], [0.15, 0.75, 0.12], [11.41, 1.93, 9.6], [7.06, 9.64, 7.31], [5.07, 1.54, 5.22], [11.9, 4.47, 3.39], [3.29, 0.89, 11.66], [5.67, 7.67, 10.36], [2.03, 0.48, 9.05], [2.64, 4.14, 6.53], [7.54, 2.92, 4.31], [8.33, 5.98, 4.83], [9.55, 11.81, 11.05], [5.75, 1.39, 1.97], [0.45, 9.8, 11.35], [8.82, 5.55, 11.07], [2.22, 0.57, 2.45], [0.14, 7.03, 9.69], [2.7, 7.36, 3.41], [4.48, 11.42, 7.73], [7.03, 8.19, 4.07], [5.4, 5.2, 4.19], [8.81, 8.12, 9.79], [4.22, 8.03, 5.97], [0.38, 10.5, 5.7], [8.7, 11.65, 5.11], [6.81, 6.37, 7.23], [6.13, 11.13, 10.69]]}}, "density": {"method": "The volume that VASP's r²SCAN+rVV10 gave after the learned potential's quench.", "known_error": "It was 4% from the measured density (root mean square) in 45 oxide glasses and dense films.", "g_per_cm3": 6.81}, "thermal_conductivity": {"method": "Calculated by the harmonic theory of Allen and Feldman, in r²SCAN+rVV10 without spin, by our plane-wave PAW DFT code. That relaxed the cell's atoms again at its volume, to 0.003 eV/Å, and found its force constants by perturbation theory, at 500 eV and Γ. They were interpolated to 4×4×4 wavevectors, with the long-ranged forces of the Born charges. A mode's diffusivity sums its couplings to the others by the heat flux, and we gave that sum's delta function a Gaussian's standard deviation of 0.76 meV, which is four spacings of the lower half of the modes. The modes have Bose–Einstein statistics, and the structure is frozen at every temperature. Anharmonicity, the long free paths of sound waves, any electrons' heat and a film's interfaces are left out.", "known_error": "It usually reads low, and it failed its check on films. For about 55 bulk oxide glasses at room temperature, it gave a median 0.8 of the measured value, and 0.65 to 1.1 for eight in ten. About a quarter of those were measured as diffusivities, which we multiplied by our own heat capacities. For 19 oxide and nitride films the median was 0.8 too, but that range was 0.5 to 1.6, and it predicted the changes between one laboratory's films no better than assuming none. In–Zn and In–Ga–Zn oxides read 0.45 to 0.75, and no oxide of Hf or Zr could be checked. Other temperatures are nearly unchecked, and the cold values can be much lower still, as Si₃N₄'s was at 100 K.", "at_300_k_w_per_m_k": 0.707, "along_x_y_and_z_at_300_k_w_per_m_k": [0.71, 0.714, 0.698], "by_temperature_w_per_m_k": {"100 K": 0.435, "150 K": 0.554, "200 K": 0.629, "250 K": 0.676, "300 K": 0.707, "400 K": 0.743, "500 K": 0.761, "600 K": 0.772}}, "dielectric_response": {"method": "Perturbation theory in r²SCAN+rVV10 by our DFT code, on a shifted 2×2×2 mesh, with the ions' part from the harmonic modes at Γ. One soft mode can dominate that part in a cell.", "known_error": "These weren't themselves checked against measurements. In 356 oxide cells both constants were a median 2% above those of a method in VASP, whose static constant erred by about 25% against measured oxides. That one was 1.6 to 1.8 times too high for five of nine films with much La or Zr, and only 0.4 to 0.6 of the four highest measured constants, those of Nb₂O₅, SrTa₂O₆, LaLuO₃ and a bismuth borate.", "electronic_dielectric_constant": 4.7, "static_dielectric_constant": 25.4, "mean_born_charges_e": {"La": 3.99, "Lu": 3.53, "N": -3.32, "O": -2.67}}, "run_times": ["r²SCAN+rVV10 relaxation, perturbation theory with a field and Allen–Feldman sums in our DFT code (101 atoms): 921 s on 16 vCPUs (AMD EPYC)."]}